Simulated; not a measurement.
{"formula": "ScRhAl", "space_group": "Pnma", "property": "plasma frequency and Fermi velocity", "method": {"name": "r²SCAN", "program": "The DFT code and BoltzTraP2 26.3.1", "known_error": "In our tests on 28 metals, its plasma frequencies missed the measured ones by 13% in the median and were mostly too high, most of all in the magnets Fe and FeSn, at 1.7 and 2.6 times the measured."}, "notes": ["BoltzTraP2 interpolated the bands from 1200 irreducible k-points. The sums over the Fermi surface are at 300 K, without spin–orbit coupling. The plasma frequency is Drude's, unscreened. All electrons are taken to have one mean free path λ, which isn't calculated. Correlations that make electrons heavier are left out."], "structure": {"cell": {"a": 6.387, "b": 4.181, "c": 7.607}, "sites": [["Sc", "4c", 0.0318, 0.25, 0.1782], ["Rh", "4c", 0.2563, 0.25, 0.8798], ["Al", "4c", 0.1428, 0.25, 0.5592]], "relaxed_in": "r²SCAN", "starting_structure": "a calculated one from the Alexandria database"}, "values": {"plasma_frequency_eV": 3.59, "rms_fermi_velocity_1e5_m_per_s": 3.8, "resistivity_times_mean_free_path_1e-16_ohm_m2": 15.5, "lowest_plasma_frequency_eV": 2.06, "highest_plasma_frequency_eV": 4.68, "resistivity_times_mean_free_path_along_best_axis_1e-16_ohm_m2": 9.34, "resistivity_times_mean_free_path_along_worst_axis_1e-16_ohm_m2": 44.8}, "ground_state": {"method": "r²SCAN", "program": "dft", "energy_above_hull_meV_per_atom": 33, "magnetic_order": "none"}, "notes_on_the_results": {"notes": ["The plasma frequency is 4.68 eV along b, 3.55 along a and 2.06 along c, with a root mean square of 3.59. On their own k-mesh, these sums have 0.58 states per eV and atom at the Fermi level.", "The resistivity times λ is 9.34 × 10⁻¹⁶ Ω m² along b, 15.7 along a and 44.8 along c, with a harmonic mean of 15.5."]}, "run_times": {"this_property": ["r²SCAN single point with band energies, 7 runs (12 atoms, 224 k-points): from 11 s (bands at 75 k-points) to 33 s (bands at 1,200 k-points) on 16 vCPUs (AMD EPYC), summing to 2.0 min.", "BoltzTraP2, band interpolation and Boltzmann transport, 4 runs (12 atoms, 7 bands): from 3 s (75 irreducible k-points) to 8 s (1,200 irreducible k-points) on 4 vCPUs (AMD EPYC), summing to 18 s.", "Together these used 33 vCPU-minutes."]}}